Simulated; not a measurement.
{"formula": "YZrCu3", "space_group": "Cmcm", "property": "orbital make-up of the electronic states", "method": {"name": "r²SCAN, with Löwdin's projections of the states", "program": "our DFT code", "known_error": "In our tests on 61 crystals, our DFT code and VASP agreed within 0.05 eV on a centre and 1 point on a share nine times in ten, but another choice of orbitals often changes a share by 10 to 60% of itself, and typically moves a centre by 0.1 eV, or by 0.3 for an early metal's d and 0.7 for a metal's p."}, "notes": ["Our DFT code projects the states on free atoms' orbitals, made orthogonal by Löwdin's method, and our own script averages over energy, so counts and shares are approximate.", "A shell's centre is the mean energy of the middle 80% of its filled states, over all its element's atoms, and its marks are the means around their 10% and 90% points. Its count includes its share of the bonds, so a formally empty shell has one too.", "Energies are from the Fermi level, and states are counted down to −12 eV, or −17 for Y 4d and Zr 4d. A shell may have gaps between its marks, so its centre is a mean and needn't be a level. Weight in a distant band can pull a mark far out, and the centre too.", "Densities of states are of both spins, and are converged to about 5%, except beside narrow peaks and in dips. Those at the Fermi level are averaged over about 0.1 eV, so beside a steep edge they take in its tail.", "The rest of the states lies in shells that aren't named, such as most elements' outer s, or in no orbital, as between the atoms. Most metals' empty p shells aren't projected on, so their neighbours' counts and shares take in part of that weight.", "The d shell of Y is wide enough to take in part of the neighbours' states, so its weight in the filled states and at the Fermi level can be too high."], "caution": "The crystal's structure or ground state is in some doubt; see the notes after the results.", "structure": {"cell": {"a": 3.44, "b": 24.824, "c": 4.171}, "sites": [["Y", "4c", 0, 0.0756, 0.25], ["Zr", "4c", 0, 0.7906, 0.25], ["Cu", "4c", 0, 0.377, 0.25], ["Cu", "4c", 0, 0.4755, 0.25], ["Cu", "4c", 0, 0.6783, 0.25]], "relaxed_in": "r²SCAN", "starting_structure": "a calculated one from the Alexandria database"}, "values": {"filled_shells": {"Y 4d": {"electrons_per_atom": 2.3, "centre_eV": -2.41, "lower_mark_eV": -4.9, "upper_mark_eV": -0.3}, "Zr 4d": {"electrons_per_atom": 3.2, "centre_eV": -1.79, "lower_mark_eV": -4.3, "upper_mark_eV": -0.2}, "Cu 3d": {"electrons_per_atom": 9.7, "centre_eV": -3.38, "lower_mark_eV": -4.1, "upper_mark_eV": -2.5}}, "states_at_the_fermi_level_per_eV_per_atom": 0.7, "mean_states_per_eV_per_atom_in_ranges_from_the_fermi_level": {"−1.5 to 0 eV": 0.59, "−0.3 to 0 eV": 0.71, "0 to 0.3 eV": 0.76, "0 to 1.5 eV": 0.79}, "shares_at_the_fermi_level_percent": {"Zr 4d": 42, "Y 4d": 25, "Cu 3d": 8, "the rest": 25}, "states_at_the_fermi_level_per_eV_per_atom_of_its_element": {"Y 4d": 0.87, "Zr 4d": 1.47, "Cu 3d": 0.098}}, "ground_state": {"method": "r²SCAN", "program": "our DFT code", "energy_above_hull_meV_per_atom": 33, "magnetic_order": "ferromagnetic", "kind_of_order_is_decided_in_this_method": false}, "notes_on_the_results": {"notes": ["Within 1.5 eV of the Fermi level the density of states, per eV and atom and averaged over about 0.1 eV, is highest (1.01) at +0.85 eV. It stays above half of that from −1.08 to +1.48 eV. Within 1.5 eV of the Fermi level it is lowest (0.36) at −1.45 eV.", "The remaining notes are on the crystal's structure and ground state.", "The magnetic order is undecided, since the lowest states are too close to rank with confidence. DFT often gives a metal weak moments that the real one lacks, so this one's may not be real."]}, "run_times": {"this_property": ["Our DFT code, r²SCAN single point with density of states (10 atoms, 900 k-points, 5,776-point k-mesh for the density of states, spin-polarised): 3.5 min on 16 vCPUs (AMD EPYC)."]}}